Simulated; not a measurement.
{"formula": "BaB6", "space_group": "Pm-3m", "property": "the elastic constants, and the bulk, shear and Young's moduli", "method": {"name": "small strains, starting from the crystal as relaxed in LAK", "program": "VASP 6.6.1", "run_in": "LAK", "as_run": ["VASP strained the relaxed crystal, in LAK."], "in_general": "The cell is strained slightly along each independent direction, its atoms are relaxed, and the elastic constants are read from the stresses, in the ground state's own method and magnetic order. The moduli are Hill's means for a dense polycrystal at 0 K. They say how a perfect crystal gives at first, and nothing of when it yields or breaks. Our DFT code, VASP or ABINIT gives the forces and stresses, and our own scripts fit the constants to them. Outside our DFT code they also relax the atoms, and they correct VASP's stress for its cutoff."}, "notes": ["VASP strained the relaxed crystal, in LAK."], "structure": {"cell": {"a": 4.291}, "sites": [["Ba", "1a", 0, 0, 0], ["B", "6f", 0.2064, 0.5, 0.5]], "relaxed_in": "LAK", "starting_structure": "a measured one from the Crystallography Open Database"}, "values": {"bulk_modulus_in_GPa": 148, "shear_modulus_in_GPa": 138, "Young's_modulus_in_GPa": 316}, "notes_on_the_results": {"notes": ["Elastic constants in GPa (atoms relaxed under strains of about 1%): C₁₁ = 392, C₁₂ = 26.2, C₄₄ = 114.", "A polycrystal, by Hill's mean: bulk modulus 148 GPa, shear modulus 138 GPa, Young's modulus 316 GPa, Poisson's ratio 0.15."]}, "run_times": {"this_calculation": ["The learned potential PET-OMat, finite-difference Hessian to precondition DFT's relaxation, 2 runs (7 atoms): 10 to 11 s each on 4 vCPUs (AMD EPYC).", "VASP, LAK relaxation in a fixed cell for the elastic constants, 2 runs (7 atoms, 16×16×16 k-mesh, 3 steps): 5.0 to 6.6 min each on 16 vCPUs.", "Together these used 3.1 vCPU-hours."]}}